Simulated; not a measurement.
{"formula": "Cs2SiSe4", "space_group": "C2/m", "property": "band gap", "method": {"name": "HSE06, without phonons or spin–orbit coupling, but for the values that name the coupling", "program": "dft", "known_error": "In our tests on 150 semiconductors to which it gave 1 to 4 eV, HSE06 missed the measured gap by 0.3 eV on average, and was up to about 1 eV too narrow in ionic ones."}, "notes": ["Coordinates of k are in the reciprocal axes of the conventional cell."], "structure": {"cell": {"a": 15.162, "b": 7.577, "c": 10.027, "beta": 121.97}, "sites": [["Cs", "4i", 0.0878, 0, 0.3522], ["Cs", "4i", 0.3407, 0, 0.2186], ["Si", "4i", 0.3435, 0, 0.7997], ["Se", "4i", 0.1869, 0, 0.7687], ["Se", "4i", 0.3731, 0, 0.6072], ["Se", "8j", 0.0887, 0.2554, 0.0361]], "relaxed_in": "r²SCAN+rVV10", "starting_structure": "a measured one from the Crystallography Open Database"}, "values": {"band_gap_eV": 2.88, "gap_type": "indirect, but nearly direct", "valence_top_at": "zone-boundary point k = (1, 0, 0)", "conduction_bottom_at": "zone-boundary point k = (1, 0, −0.5)", "least_direct_gap_eV": 2.9, "least_direct_gap_at": "zone-boundary point k = (1, 0, −0.5)", "band_gap_with_spin_orbit_eV": 2.86}, "ground_state": {"method": "r²SCAN+rVV10", "program": "dft", "energy_above_hull_meV_per_atom": 0, "band_gap_eV": 2.24, "magnetic_order": "none"}, "notes_on_the_results": {"notes": ["The gap with spin–orbit coupling is HSE06's, less the 0.02 eV that the coupling takes from the gap in r²SCAN on this structure."]}, "run_times": {"this_property": ["HSE06 single point with band energies (14 atoms, 3×3×3 k-mesh, bands at 5 k-points): 34 s on 16 vCPUs (AMD EPYC).", "r²SCAN single point (14 atoms, 24 k-points): 12 s on 4 vCPUs (AMD EPYC).", "r²SCAN single point (14 atoms, 96 k-points): 11 s on 16 vCPUs (AMD EPYC).", "r²SCAN single point with band energies, 2 runs (14 atoms, 24 k-points): 15 s (bands at 60 k-points) and 17 s (bands at 38 k-points) on 16 vCPUs (AMD EPYC).", "r²SCAN single point with band energies (14 atoms, 24 k-points, bands at 10 k-points): 18 s on 4 vCPUs (AMD EPYC).", "r²SCAN+SOC single point with band energies (14 atoms, 24 k-points, with a search for the band edges over many further k-points): 18 s on 16 vCPUs (AMD EPYC).", "Together these used 27 vCPU-minutes.", "Of these, the runs added for a study of the band edges with spin–orbit coupling (methods run: r²SCAN, r²SCAN+SOC) used 18 vCPU-minutes.", "A calculation may also rest on runs that weren't added for it."]}}